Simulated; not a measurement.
{"material": "amorphous Ti₈₂Bi₁₈ oxide", "nominal_atomic_percent": {"Bi": 6.19, "O": 65.64, "Ti": 28.18}, "how_its_cells_were_made": "The learned potential PET-MAD-S 1.6 cooled 6 melts of about 99 atoms (starting temperature 2900 to 3500 K) at 64 to 77 K/ps, with its pressure corrected to DFT's, to 45% of their starting temperature, and then to 300 K in a few ps. VASP, in r²SCAN+rVV10 without spin, then relaxed each glass's atoms and volume at 0 K. Springs kept the hot anions from pairing. So fast a quench leaves more disorder than a real glass has, and the composition may really crystallise or unmix.", "cell": "Number 3 of 6. One cell's values scatter about the glass's.", "atoms_in_the_cell": {"Bi": 6, "O": 65, "Ti": 28}, "structure": {"method": "A learned potential's quench, last relaxed in r²SCAN+rVV10 by our DFT code.", "cubic_cell_side_angstrom": 10.651, "positions_angstrom": {"Bi": [[5.7, 7.86, 6.76], [9.34, 7.54, 1.46], [1.04, 9.59, 10.42], [9.65, 1.78, 6.66], [2.58, 1.1, 6.6], [4.62, 0.77, 10.44]], "O": [[1.62, 8.68, 8.27], [0.8, 10.11, 2.05], [1.35, 4.81, 5.61], [8.18, 0.94, 8.35], [9.64, 4.3, 5.85], [3.25, 1.33, 1.66], [5.69, 6.75, 10.54], [4.19, 4.59, 10.01], [9.31, 0.87, 4.54], [9.44, 3.03, 10.28], [0.95, 2.15, 5.72], [6.95, 0.24, 5.9], [8.74, 9.74, 2.89], [8.75, 6.79, 9.91], [7.24, 8.39, 8.27], [5.29, 2.59, 8.56], [1.56, 9.09, 5.59], [2.28, 5.34, 7.83], [3.12, 9.73, 10.46], [1.59, 3.54, 0.67], [4.57, 4.62, 4.55], [6.24, 10.55, 3.29], [0.71, 0.98, 10.05], [3.16, 5.19, 1.65], [6.73, 1.2, 0.72], [9.58, 8.97, 8.54], [4.49, 9.5, 5.62], [10.49, 6.84, 7.28], [8.89, 5.01, 8.13], [2.6, 3.49, 3.5], [0.74, 6.65, 1.49], [5.5, 9.57, 0.58], [3.05, 9.32, 3.3], [8.24, 9.71, 0.2], [9.25, 1.5, 1.62], [3.34, 0.92, 4.51], [9.38, 9.16, 5.86], [5.93, 10.59, 8.71], [8.83, 6.65, 3.42], [7.16, 4.17, 10.51], [7.16, 8.36, 4.85], [7.28, 4.96, 4.42], [3.3, 3.24, 6.46], [0.34, 5.1, 9.77], [0.95, 1.54, 3.33], [4.8, 4.95, 7.03], [0.24, 3.22, 8.0], [0.33, 0.22, 7.28], [2.56, 2.58, 8.97], [2.66, 6.56, 4.19], [2.61, 6.95, 10.16], [4.94, 1.43, 6.42], [5.72, 2.38, 4.3], [5.82, 5.64, 2.34], [10.37, 3.96, 3.24], [3.91, 7.64, 1.69], [9.0, 5.34, 1.29], [7.0, 8.06, 2.09], [4.34, 7.99, 8.67], [4.99, 3.38, 1.69], [6.96, 3.22, 6.64], [7.62, 3.41, 2.44], [5.08, 7.23, 4.23], [3.35, 7.14, 6.45], [7.58, 6.48, 6.71]], "Ti": [[2.37, 0.34, 2.93], [5.12, 3.35, 5.93], [7.96, 2.51, 0.79], [5.94, 3.83, 3.24], [7.97, 4.74, 6.31], [3.06, 3.28, 1.79], [3.14, 5.36, 5.83], [0.32, 4.99, 7.29], [2.71, 7.25, 8.3], [7.99, 9.88, 9.08], [6.86, 7.08, 3.63], [4.39, 8.1, 10.65], [1.66, 5.63, 0.45], [6.39, 1.32, 7.67], [5.63, 5.06, 0.42], [9.09, 4.87, 10.01], [4.01, 6.37, 2.9], [3.83, 3.79, 8.45], [0.78, 2.72, 9.77], [8.76, 7.17, 8.12], [3.04, 8.4, 4.84], [8.83, 4.82, 3.06], [1.02, 3.32, 4.32], [7.02, 9.92, 1.69], [5.27, 0.38, 4.8], [0.22, 9.1, 6.94], [8.19, 9.95, 4.77], [10.06, 0.53, 2.83]]}}, "density": {"method": "The volume that VASP's r²SCAN+rVV10 gave after the learned potential's quench.", "known_error": "It was 4% from the measured density (root mean square) in 45 oxide glasses and dense films.", "g_per_cm3": 4.99}, "thermal_conductivity": {"method": "Calculated by the harmonic theory of Allen and Feldman, in r²SCAN+rVV10 without spin, by our plane-wave PAW DFT code. That relaxed the cell's atoms again at its volume, to 0.003 eV/Å, and found its force constants by perturbation theory, at 500 eV and Γ. They were interpolated to 4×4×4 wavevectors, with the long-ranged forces of the Born charges. A mode's diffusivity sums its couplings to the others by the heat flux, and we gave that sum's delta function a Gaussian's standard deviation of 1.2 meV, which is four spacings of the lower half of the modes. The modes have Bose–Einstein statistics, and the structure is frozen at every temperature. Anharmonicity, the long free paths of sound waves, any electrons' heat and a film's interfaces are left out.", "known_error": "It usually reads low, and it failed its check on films. For about 55 bulk oxide glasses at room temperature, it gave a median 0.8 of the measured value, and 0.65 to 1.1 for eight in ten. About a quarter of those were measured as diffusivities, which we multiplied by our own heat capacities. For 19 oxide and nitride films the median was 0.8 too, but that range was 0.5 to 1.6, and it predicted the changes between one laboratory's films no better than assuming none. In–Zn and In–Ga–Zn oxides read 0.45 to 0.75, and no oxide of Hf or Zr could be checked. Other temperatures are nearly unchecked, and the cold values can be much lower still, as Si₃N₄'s was at 100 K.", "at_300_k_w_per_m_k": 1.03, "along_x_y_and_z_at_300_k_w_per_m_k": [1.06, 0.964, 1.06], "by_temperature_w_per_m_k": {"100 K": 0.453, "150 K": 0.674, "200 K": 0.833, "250 K": 0.945, "300 K": 1.03, "400 K": 1.13, "500 K": 1.18, "600 K": 1.21}}, "dielectric_response": {"method": "Perturbation theory in r²SCAN+rVV10 by our DFT code, on a shifted 2×2×2 mesh, with the ions' part from the harmonic modes at Γ. One soft mode can dominate that part in a cell.", "known_error": "These weren't themselves checked against measurements. In 356 oxide cells both constants were a median 2% above those of a method in VASP, whose static constant erred by about 25% against measured oxides. That one was 1.6 to 1.8 times too high for five of nine films with much La or Zr, and only 0.4 to 0.6 of the four highest measured constants, those of Nb₂O₅, SrTa₂O₆, LaLuO₃ and a bismuth borate.", "electronic_dielectric_constant": 5.65, "static_dielectric_constant": 34.0, "mean_born_charges_e": {"Bi": 4.85, "O": -2.73, "Ti": 5.31}}, "run_times": ["r²SCAN+rVV10 relaxation, perturbation theory with a field and Allen–Feldman sums in our DFT code (99 atoms): 572 s on 16 vCPUs (AMD EPYC)."]}